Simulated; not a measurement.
{"formula": "TiS", "space_group": "P6_3/mmc", "property": "surface energy and work function", "of": {"face": "(1 0 -1 1)", "termination": "half a plane of Ti, with S at 1.08 Å beneath it as cut"}, "method": {"name": "r²SCAN on a slab", "program": "dft", "known_error": "In our r²SCAN tests, work functions were 0.2 eV too low on average and up to 0.7 (37 faces of 16 crystals), and five elements' mean surface energies within 21% of measurement; compounds' are untested."}, "notes": ["The surface stress is rough: in our test on one face of a metal, it went from 0.8 to 1.9 N/m with the mesh and the thickness.", "The cut leaves half of one plane on each side, and a face that ends in a whole plane can have very different values.", "The cut breaks 26.2 Ti–Ti (3.21 to 3.27 Å) and 21.8 Ti–S (2.48 Å) bonds per nm², for the two new faces together.", "The slab is bare and stoichiometric. A learned potential (PET-OMat) chose its cut and starting positions, from which r²SCAN relaxed it. A reconstruction may have been missed, and no other thickness was tried.", "The remaining notes are on the crystal's structure and ground state.", "A real form can lie above another if it is made at high pressure or temperature. DFT can also misrank two forms, as r²SCAN puts rutile above anatase, and hcp Co above bcc."], "values": {"surface_energy_J_per_m2": 1.3, "work_function_eV": 2.76, "tensile_surface_stress_averaged_over_directions_N_per_m": -0.1, "outer_atoms_move_out_from_slab_middle_A": {"Ti": -0.43}}, "structure": {"cell": {"a": 3.266, "c": 6.418}, "sites": [["Ti", "2a", 0, 0, 0], ["S", "2c", "1/3", "2/3", 0.25]], "relaxed_in": "r²SCAN", "starting_structure": "a measured one from the Crystallography Open Database", "slab": {"atoms": 48, "thickness_A": 15.5, "surface_cell": {"a": 6.53, "b": 7.2, "gamma": 76.9}}}, "ground_state": {"method": "r²SCAN", "program": "dft", "energy_above_hull_meV_per_atom": 65, "magnetic_order": "none"}, "notes_on_the_results": {"notes": ["Another cut of this face gives 1.37 J/m², as the mean of its two sides.", "The remaining notes are on the crystal's structure and ground state.", "The crystal lies 65 meV per atom above another structure of this formula, one from the Materials Project in space group P-6m2."]}, "run_times": {"this_property": ["The learned potential PET-OMat, first guess at the structure, which DFT may not use (4 atoms): 10 s on 4 vCPUs (AMD EPYC).", "The learned potential PET-OMat, screening and relaxations of candidate slabs, 3 runs (at most 112 atoms): from 20 s (1 face) to 1.8 min (13 faces) on 16 vCPUs (AMD EPYC), summing to 2.7 min.", "r²SCAN relaxation in a fixed cell, 4 runs (cell with vacuum): from 23 s (24 atoms, 72 k-points, 5 steps) to 74 s (24 atoms, 60 k-points, 6 steps) on 16 vCPUs (AMD EPYC), summing to 3.0 min.", "r²SCAN single point, 6 runs: from 12 s (8 atoms, 1,870 k-points) to 89 s (24 atoms, 136 k-points, cell with vacuum) on 16 vCPUs (AMD EPYC), summing to 4.2 min.", "r²SCAN single point, 2 runs (4 atoms): 30 s (3,519 k-points) and 48 s (3,536 k-points) on 4 vCPUs (AMD EPYC).", "Together these used 2.8 vCPU-hours.", "These runs were for 4 cuts of its faces together."]}}